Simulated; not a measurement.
{"formula": "Ge3Si13", "space_group": "P1", "property": "point defect", "of": {"defect": "interstitial H"}, "method": {"name": "r²SCAN supercell at one k-point, searched from several starting structures in PBEsol, corrected for its size, and set against HSE06's band edges", "program": "VASP 6.6.1, with our DFT code for the band edges and the permittivity, and pydefect 0.10.1 for the correction", "known_error": "Hydrogen's levels were 0.07 eV from measured ones on average in eight semiconductors; formation energies were 0.5 eV off for Schottky and Frenkel pairs, nearly all in halides, and a like calculation of neutral oxygen vacancies was 0.8 eV off."}, "notes": ["H₂ is taken as no richer than at 1000 K and 1 bar, and all else is at 0 K.", "Only its likeliest places were calculated, so a lower one may have been missed. Only the nearest neighbours are listed, so longer bonds may be left out."], "values": {"host_band_gap_eV": 1.1, "stable_charges": [1, -1], "transition_levels": [{"charges": "+1/-1", "above_valence_band_eV": 0.68, "below_conduction_band_eV": 0.42}], "formation_energy_with_fermi_level_at_valence_band_top_eV": {"+1": 1.57, "0": 2.46, "-1": 2.94}, "formation_energy_with_fermi_level_in_mid_gap_eV": 2.13, "growth_for_these_energies": {"favours_the_defect": "most", "chemical_potentials_from_elements_at_0_K_eV": {"H": -0.71}, "in_equilibrium_with": ["H₂ gas at 1000 K and 1 bar"]}, "capture_of_a_carrier": {"charge_before": 0, "captures": "electron", "zero_phonon_line_eV": 0.63, "relaxation_energy_eV": 0.65, "mean_phonon_energy_meV": null, "huang_rhys_factor": null, "classical_barrier_to_nonradiative_capture_eV": null, "emission_peak_if_radiative_eV": null, "emission_width_at_300_K_eV": null}}, "structure": {"cell": {"a": 6.714, "b": 10.254, "c": 10.255, "alpha": 81.78, "beta": 70.9, "gamma": 83.74}, "sites": [["Ge", "1a", 0, 0, 0], ["Ge", "1a", 0.0008, 0.3736, 0.8759], ["Ge", "1a", 0.3724, 0.6059, 0.046], ["Ge", "1a", 0.5001, 0.8155, 0.062], ["Ge", "1a", 0.8728, 0.6735, 0.3581], ["Ge", "1a", 0.8739, 0.5506, 0.7305], ["Si", "1a", 0.0004, 0.2499, 0.2506], ["Si", "1a", -0.0003, 0.8787, 0.3754], ["Si", "1a", 0.0002, 0.755, 0.7478], ["Si", "1a", 0.0025, 0.498, 0.4966], ["Si", "1a", 0.3723, 0.8614, 0.2995], ["Si", "1a", 0.3725, 0.7369, 0.6708], ["Si", "1a", 0.3736, 0.1109, 0.5464], ["Si", "1a", 0.3746, 0.2329, 0.1717], ["Si", "1a", 0.3747, 0.4839, 0.4215], ["Si", "1a", 0.378, 0.9884, 0.9176], ["Si", "1a", 0.3794, 0.3597, 0.7941], ["Si", "1a", 0.4931, 0.6882, 0.4384], ["Si", "1a", 0.4962, 0.5636, 0.8082], ["Si", "1a", 0.499, 0.0631, 0.3134], ["Si", "1a", 0.5004, 0.1896, 0.9363], ["Si", "1a", 0.5008, 0.3127, 0.5613], ["Si", "1a", 0.5001, 0.4338, 0.1894], ["Si", "1a", 0.5002, 0.9393, 0.6854], ["Si", "1a", 0.8718, 0.1713, 0.857], ["Si", "1a", 0.8725, 0.0487, 0.2369], ["Si", "1a", 0.8722, 0.4203, 0.1126], ["Si", "1a", 0.8748, 0.2968, 0.4835], ["Si", "1a", 0.8739, 0.9249, 0.6084], ["Si", "1a", 0.8776, 0.7947, 0.982], ["Si", "1a", 0.9948, 0.6234, 0.1228], ["Si", "1a", 0.9994, 0.1264, 0.6239]], "relaxed_in": "r²SCAN", "starting_structure": "a calculated one from the Open Quantum Materials Database"}, "ground_state": {"method": "r²SCAN", "program": "our DFT code", "energy_above_hull_meV_per_atom": 5, "magnetic_order": "none"}, "notes_on_the_results": {"notes": ["Charges from +1 to −1 were calculated, in a supercell of 64 atoms whose images lie 10.3 Å apart. There, at one mean-value k-point, away from Γ, VASP relaxed 14 defect structures with PBEsol, and then, with r²SCAN, the best at each charge that the defect held. A relaxation stops, often at its first step in the second functional, once it is predicted to gain under 4 meV more in the first or 8 meV in the second, and that gain is counted. One that runs out of steps may have up to 50 meV left. The size correction (after Kumagai and Oba) uses a static permittivity of 12.2.", "Aligned by the mean electrostatic potential, HSE06's valence-band top lies 0.24 eV below r²SCAN's, and its conduction-band bottom 0.10 eV above r²SCAN's, whose gap is 0.76 eV with the supercell's settings. Unless it is said below, a deep level stays put while those edges move, so its depth changes by that edge's shift.", "The level (+1/−1) takes more than one electron at once (negative U), and there the charge 0 lies 0.21 eV higher.", "At a charge of +1, it has 1 Si at 1.54 Å and 1 Ge at 1.66 Å. At a charge of −1, it has 1 Si at 1.62 Å.", "At a charge of 0 the defect can capture an electron from the conduction-band bottom, which frees 0.63 eV. The atoms then rearrange, by 7.2 amu^½ Å in mass-weighted distance, and give 0.65 eV to phonons, which is more than that, so it gives off no light. An atom moves by 1.5 Å or more, so that distance is too long if a like site lies nearer. By the forces that set off that motion, the phonons' mean energy is 8 meV, and so the Huang–Rhys factor is 76. The two states' parabolas cross 0.00 eV up, which is the classical barrier to capture without light. Any error in HSE06's gap passes into these energies. This capture is at the level (0/−1), 0.48 eV above the valence-band top and 0.63 eV below the conduction-band bottom. That isn't among the levels above, since the state at a charge of 0 misses being stable by 0.21 eV where it comes nearest. In that state, with one unpaired electron and 62% of the atoms' spin on one Ge and one Si, it has 1 Si at 1.55 Å and 1 Ge at 1.75 Å. One pair of parabolas doesn't describe so long a move, so the phonons' energy, the Huang–Rhys factor and the barrier can't be trusted. In our tests in GaN, this method's emission peaks were 0.15 to 0.9 eV too low.", "The remaining notes are on the crystal's structure and ground state.", "At its size, the gap in r²SCAN is typically 20 to 40% too narrow, by our tests, and can be under half the real one."]}, "run_times": {"this_property": ["Our DFT code, r²SCAN single point (32 atoms, 18 k-points): 2.0 min on 4 vCPUs (AMD EPYC 7R43).", "Our DFT code, HSE06 single point with band energies (32 atoms, 18 k-points, bands at 7 k-points): 9.7 min on 32 vCPUs (AMD EPYC).", "Our DFT code, r²SCAN single point with band energies (32 atoms, 40 k-points, bands at 4 k-points): 44 s on 4 vCPUs (AMD EPYC 9R45).", "Our DFT code, r²SCAN DFPT Γ-point phonons, permittivity and Born charges with their ground state (32 atoms, 40 k-points, 105-point k-mesh for the density and further k-points of its own for the field's response): 8.2 min on 16 vCPUs (AMD EPYC).", "pydefect, finite-size charge corrections, 16 runs: 2 to 3 s each on 4 vCPUs, summing to 36 s.", "Its runs, timed or not, include those on the perfect crystal, and any on an element, but not those behind its hull of competing phases."]}}